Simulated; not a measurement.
{"formula": "KHg2AuBr8", "space_group": "P-1", "property": "relaxed structure and formation energy", "method": {"name": "r²SCAN+rVV10", "program": "dft", "known_error": "On crystals of molecules or chains in our tests, it missed measured formation enthalpies by 0.07 eV per atom and volumes by 3% on average. Its competing phases and elements may have used any of our builds. Put on one zero, their energies agreed within 0.13 meV per atom in nine of ten, but about one magnetic run in fifty ended in another state."}, "notes": ["The values with spin–orbit coupling rest on a further run, with no atom moved. All the others leave it out.", "The hull is built from a list of measured and predicted phases of these elements, in the same method. Most of those were relaxed by a learned potential and then loosely by DFT, which in a few left the potential's cell as it was.", "In our tests the cohesive energies of 22 transition metals missed by 0.4 eV per atom on average, and a compound carries its elements' errors in proportion.", "A label such as Br1 counts that element's sites, in the structure's order.", "The formation energy is relative to bcc K, solid Hg, fcc Au and solid Br₂.", "Our list of phases has no other structure of this formula, so none was compared.", "In our tests on compounds of Rh, Ir, Pd, Pt or Au with oxygen or a halogen, the gap in r²SCAN+rVV10 was typically 30 to 50% narrower than HSE06's, which may itself be too wide."], "caution": "Some of these results are doubtful; see the notes after them.", "values": {"formation_energy_eV_per_atom": -0.634, "energy_above_hull_meV_per_atom": 55, "cohesive_energy_eV_per_atom": 2.14, "band_gap_eV": 1.41, "gap_is_direct": false, "least_direct_gap_eV": 1.45, "density_g_per_cm3": 5.34, "volume_Å3_per_atom": 33.07, "magnetic_order": "none", "formation_energy_with_spin_orbit_eV_per_atom": -0.632, "band_gap_with_spin_orbit_eV": 1.36, "least_direct_gap_with_spin_orbit_eV": 1.37, "dimensions_of_bonding": 1, "is_polar": false, "nearest_neighbours_Å": {"Au–Br": 2.45, "Hg–Br": 2.45, "K–Br": 3.12}, "neighbours": {"K": "6 Br (2 at 3.12, 2 at 3.26 and 2 at 3.41 Å)", "Hg": "5 Br (2 at 2.45 to 2.46 and 3 at 3.22 to 3.40 Å, the nearest two 171° apart) [1 more Br at 3.69 Å]", "Au": "6 Br (2 at 2.45, 2 at 2.46 and 2 at 3.40 Å) [AuBr₄ square, angles 86 to 94°]", "Br1": "1 Au at 2.45 Å and 1 K at 3.12 Å", "Br2": "1 Au at 2.46 Å, 1 Hg at 3.25 Å and 1 K at 3.26 Å", "Br3": "2 Hg at 2.45 and 3.22 Å and 1 Au at 3.40 Å", "Br4": "2 Hg at 2.46 and 3.40 Å and 1 K at 3.41 Å"}, "lowest_mixture_of_other_formulas": [{"formula": "HgBr2", "space_group": "Cmc2_1", "share_of_atoms": 0.5, "formation_energy_eV_per_atom": -0.542, "structure_is_from": "the Materials Project"}, {"formula": "KAuBr4", "space_group": "P2_1/c", "share_of_atoms": 0.5, "formation_energy_eV_per_atom": -0.835, "structure_is_from": "the Materials Project"}], "energy_above_that_mixture_meV_per_atom": 55}, "structure": {"cell": {"a": 6.696, "b": 7.631, "c": 8.588, "alpha": 86.08, "beta": 65.03, "gamma": 87.94}, "sites": [["K", "1a", 0, 0, 0], ["Hg", "2i", 0.486, 0.5226, 0.264], ["Au", "1b", 0, 0, 0.5], ["Br", "2i", 0.2344, 0.8628, 0.6304], ["Br", "2i", 0.2844, 0.9083, 0.2234], ["Br", "2i", 0.2261, 0.3795, 0.5348], ["Br", "2i", 0.2378, 0.3797, 1.023]], "relaxed_in": "r²SCAN+rVV10", "before_relaxation": {"source": "a calculated one from the Alexandria database", "space_group": "P-1", "cell": {"a": 6.936, "b": 8.275, "c": 9.001, "alpha": 82.57, "beta": 72.24, "gamma": 86.18}, "sites": [["K", "1a", 0, 0, 0], ["Hg", "2i", 0.4951, 0.5451, 0.2766], ["Au", "1b", 0, 0, 0.5], ["Br", "2i", 0.2085, 0.8642, 0.6619], ["Br", "2i", 0.2503, 0.8996, 0.2658], ["Br", "2i", 0.2579, 0.3829, 0.5011], ["Br", "2i", 0.284, 0.3377, 0.9819]]}}, "notes_on_the_results": {"notes": ["DFT reaches this structure both by itself and after a learned potential has taken the relaxation's first steps. No distortion of lower symmetry was looked for, except any that an order of spins or orbitals brings, so the crystal may be unstable against one.", "The crystal's relaxation moved far from the starting structure.", "Through its 5 Br, Hg shares edges with 2 Hg, and corners with 3 Au. Through its 6 Br, Au shares corners with 6 Hg. That count leaves out K.", "The strongest bonds, judged by their lengths, form chains, and the shortest contact between those is Hg–Br at 3.22 Å.", "No moments survive from a start with parallel spins.", "The band gap is indirect, from the zone-boundary point k = (0.5, 0, 0) to the zone-boundary point k = (0.5, 0.5, 0.5). The least direct gap lies at the zone-boundary point k = (0.5, 0, 0.5). Here k is in the reciprocal axes of the conventional cell."]}, "run_times": {"relaxation_and_ground_state": ["The learned potential PET-MAD, first guess at the structure, which DFT may not use (12 atoms): 15 s on 4 vCPUs (AMD EPYC).", "r²SCAN+rVV10 single point, 2 runs (12 atoms, 24 k-points, spin-polarised): 7 to 11 s each on 16 vCPUs (Intel Xeon).", "r²SCAN+rVV10 single point (12 atoms, 18 k-points): 13 s on 4 vCPUs (Intel Xeon).", "r²SCAN+rVV10 relaxation, 4 runs (12 atoms): from 12 s (18 k-points, 2 steps) to 46 s (120 k-points, 2 steps) on 16 vCPUs (Intel Xeon), summing to 1.7 min.", "r²SCAN+rVV10 single point with band energies, 2 runs (12 atoms, 24 k-points): 16 s (bands at 51 k-points) and 21 s (bands at 126 k-points) on 16 vCPUs (Intel Xeon).", "r²SCAN+rVV10+SOC single point with band energies (12 atoms, 18 k-points, bands at 13 k-points): 20 s on 16 vCPUs (Intel Xeon).", "Together these used 49 vCPU-minutes."]}}